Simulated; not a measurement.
{"formula": "BaSr3Ti4O12", "space_group": "P4/mmm", "property": "barrier to an ion's migration", "of": {"ion": "O", "charge": -2, "mechanism": "vacancy", "path": "the easiest"}, "method": {"name": "HSE06 in a supercell, on paths from nudged elastic bands in the learned potential PET-MAD", "program": "The DFT code, with UPET 0.3.1 and ASE 3.30 for the paths", "known_error": "In our tests on 21 barriers of charged defects in insulators, nearly all of them vacancies, HSE06 missed the measured one by 0.16 eV on average and was too low in 17, where r²SCAN missed by 0.13 eV."}, "notes": ["The barrier is the least energy, above the lowest form of one isolated vacancy, at which the hops that were found join into an endless path. The energy to make the vacancy, its binding to other defects, and zero-point motion are left out.", "The supercell has 80 atoms and repeats every 7.9 Å, with the crystal's lattice held. The vacancy is made by removing O²⁻, against a uniform background charge, so no polaron goes with it. The lattice is r²SCAN's, and HSE06's own could give another barrier. The potential has no notion of charge, so its own energies may be those of another charge.", "The potential's own figures come from structures that the learned potential PET-MAD relaxed and DFT didn't. The potential was trained on r²SCAN, and has no notion of charge.", "HSE06 samples the supercell's whole zone with one special k-point.", "Within one search, any second potential only recalculates the energies, with no atom moved, and its figures aren't given here.", "An element's sites are numbered in the order in which the structure lists them.", "The search follows a limited number of forms and hops, and can miss a lower path.", "Fixed settings of the search for hops, unless a run says otherwise: BFGS relaxes the defect's forms to 0.015 eV/Å or for 150 steps, whichever comes first. Each hop is first relaxed halfway along, in up to 5 of the roomiest ways past the atoms in between. Only hops that may bear on a barrier, and a few more, get a band, by one of those ways. Another way gets one only if its middle lies below that band's top, so a lower way can be missed. A band starts with 5 to 9 images between its ends, and has springs of 1 eV/Å² and the improved tangent. FIRE moves it to 0.3 eV/Å or for 25 steps, and then, with its top image climbing and looser limits for the others, to 0.04 eV/Å or for 80 steps. A band that passes a resting place is split there. A top image that hasn't settled is then moved on its own, by BFGS. A hop is given up if its ends relax to other places, if over 0.12 eV/Å is left on its top image, or if an atom jumps over 2.2 Å between images. In a larger cell BFGS relaxes each form and saddle to 0.01 eV/Å or for 110 steps, with a saddle kept from moving along its unstable mode, or along its band if none is found. It counts as lost there if its fastest atom's distance to one of its 4 nearest neighbours changes by over 0.3 Å. Any band still running 120 minutes into the search is stopped, and so is any relaxation at 180 minutes.", "Fixed settings of the denser bands in PET-MAD: up to 12 hops that still have no saddle, and may decide the easiest path or the barrier that was asked for, get such bands from two starts, and keep the lower. Those have 7 to 35 images between their ends, whatever number the run has set, and springs of 5 eV/Å². FIRE moves them whole for up to 250 steps, and only then do their top images climb, by BFGS. They are given up 220 minutes into the search, and in this potential the search's other two limits on time are 180 minutes longer than usual.", "Fixed settings of DFT's correction of a hop: it takes up to 10 quasi-Newton steps, which start from the potential's force constants and move no atom over 0.2 Å. They end once the next is predicted to change the energy by under 0.02 eV, or 0.06 after the last that is allowed, and that change is added. A saddle whose first forces reach 0.15 eV/Å (rms) is also tested by a step off it, if any step is left. HSE06 takes its own such steps after the semilocal functional's, from that one's geometry and force constants wherever it has settled the cell.", "The remaining notes are on the crystal's structure and ground state.", "The gap in r²SCAN is typically 20 to 30% too narrow, by our tests."], "caution": "Some of these results are doubtful; see the notes after them.", "values": {"barrier_eV": 0.58, "path_crosses_the_crystal": "in the ab plane", "hops_calculated_in_DFT": [{"between": "O3 and O5", "length_Å": 2.77, "direction": "in the ac plane", "saddle_above_the_lowest_form_eV": 0.58}, {"between": "O2 and O5", "length_Å": 2.76, "direction": "in the ac plane", "saddle_above_the_lowest_form_eV": 0.68}, {"between": "O3 and O4", "length_Å": 2.74, "direction": "in the ac plane", "saddle_above_the_lowest_form_eV": 0.7}], "energy_above_the_lowest_form_eV": {"O3": 0.0, "O2": 0.1, "O1": 0.24, "O5": 0.35, "O4": 0.39}, "neighbours_of_the_moving_ion": {"at_the_limiting_saddle": "1 Ti at 1.74 Å and 2 Sr at 2.41 Å", "nearest_other_atom_there": "O at 2.64 Å", "nearest_Ti_there_had_they_not_moved": "1.59 Å", "nearest_Ti_when_it_is_on_its_lattice_site": "2 at 1.96 Å"}, "by_the_learned_potential_alone": {"barrier_without_size_correction_eV": null, "energies_along_the_limiting_hop_without_size_correction_eV": [0.0, 0.12, 0.47, 0.68, 0.6, 0.4, 0.29], "limiting_hop_bows_by_Å": 0.2}}, "structure": {"cell": {"a": 3.929, "c": 15.716}, "sites": [["Ba", "1a", 0, 0, 0], ["Sr", "1b", 0, 0, 0.5], ["Sr", "2g", 0, 0, 0.2524], ["Ti", "2h", 0.5, 0.5, 0.1288], ["Ti", "2h", 0.5, 0.5, 0.3762], ["O", "1c", 0.5, 0.5, 0], ["O", "1d", 0.5, 0.5, 0.5], ["O", "2h", 0.5, 0.5, 0.2522], ["O", "4i", 0, 0.5, 0.1305], ["O", "4i", 0, 0.5, 0.3762]], "relaxed_in": "r²SCAN", "starting_structure": "a calculated one from the Materials Project"}, "ground_state": {"method": "r²SCAN", "program": "dft", "energy_above_hull_meV_per_atom": 4, "magnetic_order": "none"}, "notes_on_the_results": {"notes": ["In PET-MAD the perfect supercell is slightly unstable: relaxed from small random shifts, its atoms end up to 0.11 Å from their sites, and its energy falls by 1.2 meV per atom, or 0.09 eV in all. The hops are those of the distorted supercell, with one of each kind standing for the rest.", "As the potential relaxes it in this supercell, without DFT, the vacancy is lowest at O3. It is 0.06 eV higher at O2, 0.29 eV higher at O5, 0.29 eV higher at O1 and 0.40 eV higher at O4.", "The barrier isn't corrected for the strain between the defect and its periodic copies, which is often worth 0.1 eV. The potential's correction, from a cell of 320 atoms (15.7 Å), wasn't applied, since its energies shift there against each other by up to 0.35 eV, which is more than strain would explain, so the cell's size may matter more than usual. With the larger cell's energies, the potential's own barrier would go from 0.68 to 0.50 eV. No elastic band was run there, and its forms and saddles were only relaxed again, so one of them may have turned into another.", "For comparison, r²SCAN by the DFT code puts the limiting saddle 0.67 eV above the same form of the vacancy, in the same supercell, where HSE06 has 0.58.", "On the vacancy as r²SCAN had relaxed it, HSE06 found forces of 0.11 eV/Å (rms), and took 2 steps, which moved atoms by up to 0.04 Å. On the saddle as r²SCAN had relaxed it, HSE06 found forces of 0.11 eV/Å (rms), and took 7 steps, which moved atoms by up to 0.09 Å.", "Of 18 candidate hops, the potential has a finished band for 6. The search dropped 2 of the 18 beforehand, for lying over about 8 eV halfway or for sliding to another resting place. With no correction for the cell's size, it has the limiting hop's top at 0.68 eV. The lowest hops that this calculation left to the potential are one from O5 to O5, of 2.78 Å along ⟨110⟩, with its top at 1.03 eV; one from O1 to O4, of 2.84 Å in the ac plane, at 1.25 eV; one from O4 to O4, of 2.78 Å along ⟨110⟩, at 1.36 eV. Those with no finished band include one from O5 to O5, of 3.93 Å along a, whose roughly relaxed middle lies at 2.40 eV.", "HSE06's barrier was sought only for the easiest path. In the semilocal functional, the easiest path takes 0.67 eV, and joining hops into one network in all three directions takes 1.11 eV, by a calculation that rests partly on structures which only the potential relaxed.", "The potential's own barrier has no value, since the vacancy's forms shift against each other by 0.33 eV between supercells of 80 and 320 atoms. Taken as they stand, its energies give 0.68 eV in this supercell."]}, "run_times": {"this_property": ["HSE06 single point, 47 runs: from 13 s (20 atoms, 36 k-points) to 58 s (79 atoms, 1 k-point, charged cell) on 16 vCPUs (AMD EPYC), summing to 37 min.", "r²SCAN single point, 23 runs: from 8 s (20 atoms, 36 k-points) to 26 s (79 atoms, 1 k-point, charged cell) on 4 vCPUs (AMD EPYC), summing to 8.3 min.", "The learned potential PET-MAD, relaxations and nudged elastic bands for a vacancy's hops, then single points of the smaller cell in PET-OMat (79 atoms, at least 6 paths, minima and saddles relaxed again with 319 atoms): 14 min on 16 vCPUs (Intel Xeon).", "The learned potential PET-MAD, finite-difference Hessian to precondition DFT's steps, 8 runs (79 atoms): 88 s to 2.0 min each on 4 vCPUs (AMD EPYC), summing to 15 min.", "Together these used 15 vCPU-hours."]}}